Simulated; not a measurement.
{"formula": "CsCu2I3", "space_group": "Cmcm", "property": "relaxed structure and ground state", "method": {"name": "LAK", "program": "VASP 6.6.1", "in_general": "The crystal is relaxed with density functional theory in VASP, a plane-wave PAW code, using LAK, a meta-GGA functional, with spin. DFT starts from a learned potential's guess (PET-MAD or PET-OMat) where that lies near the starting structure, and from the starting structure too where the guess goes far. A few collinear magnetic orders are tried wherever a moment survives, and the relaxation keeps the starting symmetry unless such an order lowers it. All this is at 0 K, for perfectly ordered crystals, without zero-point energy, spin–orbit coupling, a Hubbard U or long-range dispersion forces. VASP gives the energies, forces and stresses, and our own optimiser moves the atoms and the cell, with the stress corrected for the finite cutoff.", "caveats": ["Spin–orbit coupling, which is left out, may narrow this gap. In our tests on 207 iodides, pooled over methods from PBE and r²SCAN to hybrids and G₀W₀, it took 0.2 eV off the gap in the median, and up to 0.5."]}, "caution": "Some of these results are doubtful; see the notes after them.", "structure": {"cell": {"a": 10.357, "b": 13.421, "c": 6.344}, "sites": [["Cs", "4c", 0, 0.1646, 0.25], ["Cu", "8e", 0.3698, 0, 0], ["I", "4c", 0, 0.6271, 0.25], ["I", "8g", 0.2218, 0.8855, 0.25]], "relaxed_in": "LAK", "starting_structure": "a measured one from the Crystallography Open Database", "before_relaxation": {"space_group": "Cmcm", "cell": {"a": 10.548, "b": 13.172, "c": 6.097}, "sites": [["Cs", "4c", 0, 0.1722, 0.25], ["Cu", "8e", 0.351, 0, 0], ["I", "4c", 0, 0.6204, 0.25], ["I", "8g", 0.217, 0.881, 0.25]]}}, "values": {"volume_Å3_per_atom": 36.74, "density_g_per_cm3": 4.83, "formation_energy_eV_per_atom": -0.752, "band_gap_eV": 2.3, "least_direct_gap_eV": 2.3, "magnetic_order": "none"}, "measured": ["Measured at an unlisted temperature: a = 10.548 Å, b = 13.172 Å and c = 6.097 Å (Jiang et al., RSC Advances, 2023; COD 7246302). The relaxed volume is 4.1% larger. In the measured cell, the relaxed fractional coordinates put every atom within 0.20 Å of its measured place. One Cu atom's 3 nearest Cu in the measured crystal lie at a mean of 3.08 Å, and in the relaxed one the same atoms lie at a mean of 3.01 Å. Either the calculation or the measurement may be at fault, since published coordinates are often much less sure than the cell."], "notes_on_the_results": {"notes": ["Relaxed CsCu₂I₃: space group Cmcm, 12 atoms in the primitive cell, 36.74 Å³ per atom, 4.83 g/cm³", "Neighbours: Cs has 10 I at 3.97 to 4.39 Å [2 more I at 5.20 Å]. Cu has 4 I at 2.69 Å and 3 Cu (1 at 2.70 and 2 at 3.17 Å) [CuI₄ tetrahedron, angles 106 to 120°]. I1 has 4 Cu at 2.69 Å and 2 Cs at 4.23 Å. I2 has 2 Cu at 2.69 Å (72° apart) and 4 Cs (2 at 3.97, 1 at 4.13 and 1 at 4.39 Å).", "DFT ends in this structure from a learned potential's guess. From the starting structure it ends in a similar one, which isn't clearly lower.", "Formation energy: −0.752 eV per atom, from bcc Cs (space group Im-3m), fcc Cu (space group Fm-3m) and solid I₂ (space group Cmce).", "Magnetism: no moments survive from a start with parallel spins.", "Band gap (LAK): 2.30 eV, direct, at Γ. Spin–orbit coupling, which is left out, may narrow this gap. In our tests on 207 iodides, pooled over methods from PBE and r²SCAN to hybrids and G₀W₀, it took 0.2 eV off the gap in the median, and up to 0.5."]}, "run_times": {"this_calculation": ["VASP, LAK single point, 2 runs (12 atoms, 16 k-points, spin-polarised, light settings): 3.9 to 4.0 min each on 4 vCPUs (Intel Xeon).", "The learned potential PET-OMat, finite-difference Hessian to precondition DFT's relaxation, 5 runs (12 atoms): 8 to 10 s each on 4 vCPUs (Intel Xeon), summing to 45 s.", "VASP, LAK relaxation, 4 runs (12 atoms): from 7.0 min (54 k-points, 5 steps) to 9.5 min (54 k-points, 4 steps) on 16 vCPUs (AMD EPYC), summing to 33 min.", "VASP, LAK relaxation (12 atoms, 8 k-points, 8 steps): 13 min on 4 vCPUs (Intel Xeon).", "VASP, LAK single point with band energies (12 atoms, 24 k-points, bands at 52 k-points): 5.8 min on 16 vCPUs (AMD EPYC).", "Together these used 12 vCPU-hours."]}}